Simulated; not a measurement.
{"formula": "Ag3InCl2F6", "space_group": "C2/m", "property": "altermagnetism and spin splitting", "method": {"name": "r²SCAN", "program": "dft", "known_error": "Its classing of a given order agreed with a second analysis for all 137 antiferromagnets in our tests, so it is as sure as the calculated order and structure."}, "notes": ["These values belong to the calculated collinear order, which may well not be the real one, and another order would have others.", "The remaining notes are on the crystal's structure and ground state.", "Without a U, r²SCAN can turn an insulating oxide or halide with moments into a metal.", "r²SCAN can give a metal moments that are too large, or that the real one lacks, and can choose the wrong order."], "values": {"is_altermagnet": false, "largest_spin_moment_within_a_sphere_μB": 0.34, "best_other_order_less_best_altermagnet_meV_per_magnetic_atom": -22}, "structure": {"cell": {"a": 12.321, "b": 6.685, "c": 4.909, "beta": 94.22}, "sites": [["Ag", "2a", 0, 0, 0], ["Ag", "4f", 0.25, 0.25, 0.5], ["In", "2d", 0, 0.5, 0.5], ["Cl", "4i", 0.1781, 0, 0.7986], ["F", "4i", 0.3493, 0, 0.2832], ["F", "8j", 0.0712, 0.2715, 0.2776]], "relaxed_in": "r²SCAN", "starting_structure": "a calculated one from the Alexandria database"}, "ground_state": {"method": "r²SCAN", "program": "dft", "energy_above_hull_meV_per_atom": 52, "magnetic_order": "antiferromagnetic"}, "notes_on_the_results": {"notes": ["In the calculated order, spins are parallel out to 5.94 Å, and opposed in all of the Ag2–Ag2 pairs at 6.16 Å and in none at 6.69 Å. An element's sites are numbered as they come in the structure. The real crystal's pattern can be another.", "It isn't an altermagnet, since a translation takes one spin's atoms to the other's, which makes the two spins' bands the same at every k-point. Of the orders that were searched, the best altermagnet lies 22 meV per magnetic atom higher. That compares the best order of each sort on the structure and k-points of the search's rougher runs, and so leaves out what each gains by relaxing."]}}